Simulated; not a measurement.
{"formula": "Mg2GeSiN4", "space_group": "Pmn2_1", "property": "point defect", "of": {"defect": "N vacancy", "site": ["N", "2a", 0, 0.6393, 0.6487]}, "method": {"name": "DD-RSH-CAM supercell at one k-point, with the atoms held where r²SCAN left them after a search in PBEsol, and corrected for its size", "program": "VASP 6.6.1, with our DFT code for the band gap and the permittivities, and pydefect 0.10.1 for the correction", "known_error": "Seven anion vacancies' levels were 0.2 eV from measured ones on average."}, "notes": ["Charges from +3 to −1 were calculated, in a supercell of 64 atoms whose images lie 9.8 Å apart. There, at one mean-value k-point, away from Γ, VASP relaxed twelve defect structures with PBEsol, and then, with r²SCAN, the best at each charge that the defect held. A relaxation stops, often at its first step in the second functional, once it is predicted to gain under 4 meV more in the first or 8 meV in the second, and that gain is counted. One that runs out of steps may have up to 50 meV left. The size correction (after Kumagai and Oba) uses a static permittivity of 7.2 to 9.1 by axis. Of three sites it is on the one that is lowest at a charge of +3, by 0.01 and 0.19 eV in PBEsol. Its other charges were started only there, and on another site its levels may differ.", "VASP then ran DD-RSH-CAM on four of the defect's structures and on the perfect cell, with the atoms held. Those are the states that were stable in r²SCAN or might become so, and the hybrid hasn't tested any other charge. The valence-band top is the perfect cell's highest level, moved by r²SCAN's step from its k-point to the true top, and the gap of 4.8 eV is DD-RSH-CAM's by our DFT code. DD-RSH-CAM's share of exact exchange falls from 100% at short range to 23% at long range, which is the inverse of the crystal's electronic permittivity, and is half way between at 0.3 Å.", "The remaining notes are on the crystal's structure and ground state.", "The gap in r²SCAN is typically 20 to 30% too narrow, by our tests."], "caution": "Some of these results are doubtful; see the notes after them.", "structure": {"cell": {"a": 6.137, "b": 5.701, "c": 5.083}, "sites": [["Mg", "4b", 0.2497, 0.1688, 0], ["Ge", "2a", 0, 0.3494, 0.4904], ["Si", "2a", 0, 0.657, 0.99], ["N", "2a", 0, 0.377, 0.1261], ["N", "2a", 0, 0.6393, 0.6487], ["N", "4b", 0.2395, 0.8121, 0.0858]], "relaxed_in": "r²SCAN", "starting_structure": "a calculated one from the Alexandria database"}, "values": {"host_band_gap_eV": 4.82, "stable_charges": [2, 1, 0, -1], "further_charges_may_be_stable": true, "transition_levels": [{"charges": "+2/+1", "above_valence_band_eV": 0.91, "below_conduction_band_eV": 3.9}, {"charges": "+1/0", "above_valence_band_eV": 3.58, "below_conduction_band_eV": 1.24}, {"charges": "0/-1", "above_valence_band_eV": 4.01, "below_conduction_band_eV": 0.8}]}, "ground_state": {"method": "r²SCAN", "program": "our DFT code", "energy_above_hull_meV_per_atom": 55, "magnetic_order": "none"}, "notes_on_the_results": {"notes": ["As the Fermi level rises through the gap, the defect's charge seems to go from +2 to +1, then 0, then −1. (+2/+1) lies 0.91 eV above the valence-band top and 3.90 eV below the conduction-band bottom. (+1/0) lies 3.58 eV above the valence-band top and 1.24 eV below the conduction-band bottom. (0/−1) lies 4.01 eV above the valence-band top and 0.80 eV below the conduction-band bottom.", "Counting from the valence-band top, the study from r²SCAN's energies, in HSE06's gap of 4.0 eV, has (+2/+1) at 0.25 eV; (+1/0) at 2.87 eV; (0/−1) at 3.40 eV. That puts (+2/+1) 3.72 eV, (+1/0) 1.10 eV and (0/−1) 0.57 eV below HSE06's conduction-band bottom.", "At a charge of +2, with one unpaired electron and 70% of the atoms' spin on one Ge and three N, its nearest Si (at first 1.74 Å away) moves about 0.35 Å outwards, its nearest Ge (at first 1.84 Å away) moves about 0.1 Å outwards, and its 2 nearest Mg (at first 2.03 Å away) move about 0.1 Å outwards. At a charge of +1, its nearest Si (at first 1.74 Å away) moves about 0.1 Å outwards, its nearest Ge (at first 1.84 Å away) moves about 0.1 Å inwards, and its 2 nearest Mg (at first 2.03 Å away) move about 0.05 Å outwards. At a charge of 0, with one unpaired electron and 45% of the atoms' spin on one Ge and one Si, its nearest Si (at first 1.74 Å away) moves about 0.05 Å outwards, its nearest Ge (at first 1.84 Å away) moves about 0.05 Å inwards, and its 2 nearest Mg (at first 2.03 Å away) move about 0.05 Å inwards. At a charge of −1, its nearest Si (at first 1.74 Å away) moves by under 0.05 Å on average, its nearest Ge (at first 1.84 Å away) moves about 0.05 Å inwards, and its 2 nearest Mg (at first 2.03 Å away) move about 0.15 Å inwards.", "The study in r²SCAN has these doubts, which the hybrid hasn't tested. A separate search, for the crystal's doping limits, found this defect lower, with a formation energy at the valence-band top of −0.28 eV at a charge of +3 and 6.01 eV at −1, though perhaps on another site. So a stable charge or a level may be missing or wrong here.", "In the study in r²SCAN, the last hole at a charge of +2 is bound hardly more deeply, if at all, than one that traps itself in the perfect crystal, which gains perhaps 0.25 eV with its self-interaction avoided. So it may belong or pass to the host, and that charge may not be stable."]}, "run_times": {"this_property": ["Our DFT code, r²SCAN DFPT permittivity and Born charges with their ground state (16 atoms, 54 k-points, further k-points of its own for the field's response): 25 s on 16 vCPUs (AMD EPYC).", "Our DFT code, RPA@r²SCAN dielectric matrix at one q-point with its ground state (16 atoms, 2 k-points, 742 empty bands, 150 eV screening cutoff): 12 s on 16 vCPUs (Intel Xeon).", "Our DFT code, DD-RSH-CAM single point (16 atoms, 36 k-points): 23 s on 16 vCPUs (AMD EPYC).", "Our DFT code, r²SCAN single point (16 atoms, 54 k-points): 10 s on 4 vCPUs (Intel Xeon 6975P-C).", "Our DFT code, HSE06 single point (16 atoms, 36 k-points): 36 s on 16 vCPUs (Intel Xeon).", "Our DFT code, r²SCAN single point with band energies (16 atoms, 108 k-points, bands at 4 k-points): 10 s on 4 vCPUs (AMD EPYC 9R45).", "Our DFT code, r²SCAN DFPT Γ-point phonons, permittivity and Born charges with their ground state (16 atoms, 54 k-points, further k-points of its own for the field's response): 78 s on 4 vCPUs (AMD EPYC 9R45).", "pydefect, finite-size charge corrections, 15 runs: 2 s each on 4 vCPUs, summing to 30 s.", "Its runs, timed or not, include those on the perfect crystal, and the semilocal search for the defect's structures."]}}